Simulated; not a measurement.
{"series": "Loss of F from MMeF as a radical, in the gas", "what_changes": "the central atom, M", "about": "These values are gathered from the members' own records, and the series may have further members that aren't given here. A pair of members is compared in the methods that have both. The methods disagree on it if two put it in opposite orders, each by more than any stated margin, and it's otherwise too close to tell if one is within that margin. Signs are counted likewise. A percentage is null where the mean size is within the margin. Agreement between methods doesn't show that they're right.", "quantities": [{"quantity": "the reaction's enthalpy at 298 K, in kJ/mol", "methods_and_checks": ["Single points, in Gaussian bases, on PBE0-D3(BJ) structures, with shared vibrational and spin–orbit terms. CCSD(T) is in a triple-zeta basis, with MP2's correction to quadruple zeta. A member may never have been made. The check that follows covers only the members that are marked as within it. On 36 measured main-group bond enthalpies (nearly all to H, halogens or alkyls, and none of them to Ga or In), ωB97M-V is off by a mean of 10 kJ/mol (3.1%), and passes the marks that were set beforehand."], "members": [{"member": "ZnMeF", "note": "It's within the check.", "ωB97M-V": 537.2, "PBE0-D3(BJ)": 521.1, "r²SCAN-D4": 534.4, "ωB97M(2)": 538.7, "CCSD(T)": 545.6}, {"member": "SeMeF", "note": "It's within the check.", "ωB97M-V": 336.8, "PBE0-D3(BJ)": 329.5, "r²SCAN-D4": 335.9, "ωB97M(2)": 338.2, "CCSD(T)": 329.1}, {"member": "TeMeF", "note": "It's within the check. TeMe has a degenerate ground state, whose spin–orbit lowering (about 22 kJ/mol to first order) is treated only roughly, and may be missed in part or wholly. Every method shares that error.", "ωB97M-V": 346.6, "PBE0-D3(BJ)": 338.9, "r²SCAN-D4": 346.9, "ωB97M(2)": 347.8, "CCSD(T)": 341.1}], "agreement": {"margin": 4.0, "all methods": {"on_each_member's_sign": {"agree": 3, "disagree": 0}, "on_each_pair's_order": {"agree": 3, "disagree": 0}}, "PBE0-D3(BJ) against ωB97M-V": {"on_each_member's_sign": {"agree": 3, "disagree": 0}, "on_each_pair's_order": {"agree": 3, "disagree": 0}, "mean_difference": -10.4, "mean_absolute_difference_as_percent_of_the_mean_size": 2.5, "mean_absolute_difference_in_changes_between_members_as_percent_of_their_mean_size": 4.4}, "r²SCAN-D4 against ωB97M-V": {"on_each_member's_sign": {"agree": 3, "disagree": 0}, "on_each_pair's_order": {"agree": 3, "disagree": 0}, "mean_difference": -1.13, "mean_absolute_difference_as_percent_of_the_mean_size": 0.3, "mean_absolute_difference_in_changes_between_members_as_percent_of_their_mean_size": 1.5}, "ωB97M(2) against ωB97M-V": {"on_each_member's_sign": {"agree": 3, "disagree": 0}, "on_each_pair's_order": {"agree": 3, "disagree": 0}, "mean_difference": 1.37, "mean_absolute_difference_as_percent_of_the_mean_size": 0.3, "mean_absolute_difference_in_changes_between_members_as_percent_of_their_mean_size": 0.1}, "CCSD(T) against ωB97M-V": {"on_each_member's_sign": {"agree": 3, "disagree": 0}, "on_each_pair's_order": {"agree": 3, "disagree": 0}, "mean_difference": -1.6, "mean_absolute_difference_as_percent_of_the_mean_size": 1.8, "mean_absolute_difference_in_changes_between_members_as_percent_of_their_mean_size": 8.0}}}, {"quantity": "the length of the bond that breaks, in Å", "methods_and_checks": ["Relaxed in PBE0-D3(BJ), in the DFT code. On 33 measured gas-phase bond lengths, PBE0-D3(BJ) is off by a mean of 0.009 Å (0.5%), and passes the marks that were set beforehand."], "members": [{"member": "ZnMeF", "PBE0-D3(BJ)": 1.741}, {"member": "SeMeF", "PBE0-D3(BJ)": 1.761}, {"member": "TeMeF", "PBE0-D3(BJ)": 1.916}]}]}